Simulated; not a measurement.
{"formula": "Nb2PtTe6", "space_group": "C2/m", "property": "electric field gradients and quadrupole couplings", "method": {"name": "r²SCAN+rVV10", "program": "dft", "known_error": "These runs use's own PAW data, which differ from the ground state's."}, "notes": ["The gradients are for atoms at rest. Vzz is the tensor's principal value of largest size. A coupling is the size of eQVzz/h, for the isotope's tabulated quadrupole moment Q (Stone, IAEA, INDC(NDS)-0833, 2021). A site's number counts its element's sites in the structure's order.", "Spin–orbit coupling is left out, which can move the gradients at and beside Pt and Te. In our tests it moved some heavy elements' by next to nothing, and Bi's in Bi₂Se₃ by over half.", "We haven't compared a gradient at Pt with measurement, so the known error doesn't cover it."], "caution": "Some of these results are doubtful; see the notes after them.", "structure": {"cell": {"a": 13.77, "b": 3.573, "c": 11.277, "beta": 117.6}, "sites": [["Pt", "2a", 0, 0, 0], ["Nb", "4i", 0.3286, 0, 0.7164], ["Te", "4i", 0.0017, 0, 0.7676], ["Te", "4i", 0.2146, 0, 0.1219], ["Te", "4i", 0.3368, 0, 0.4594]], "relaxed_in": "r²SCAN+rVV10", "starting_structure": "a calculated one, made by putting other elements into a structure from the Materials Project or the Crystallography Open Database and relaxing it with the learned potential PET-OMat"}, "values": {"sites": {"Pt": {"Vzz_1e21_V_per_m2": 7.01, "asymmetry": 0.53, "Vzz_axis": "along b"}, "Nb": {"Vzz_1e21_V_per_m2": 3.8, "asymmetry": 0.25, "isotope": "93Nb", "quadrupole_coupling_size_MHz": 29.4, "highest_NQR_line_MHz": 4.88}, "Te1": {"Vzz_1e21_V_per_m2": -26.4, "asymmetry": 0.33}, "Te2": {"Vzz_1e21_V_per_m2": 18.4, "asymmetry": 0.47}, "Te3": {"Vzz_1e21_V_per_m2": -9.44, "asymmetry": 0.39}}}, "ground_state": {"method": "r²SCAN+rVV10", "program": "dft", "energy_above_hull_meV_per_atom": 38, "magnetic_order": "none"}, "notes_on_the_results": {"notes": ["By Löwdin's projections in the DFT code, Pt's d orbitals hold 9.05 electrons, and dxy + dx²−y² − (dxz + dyz)/2 − dz² is −0.42, with z along the axis of Vzz. These counts move charge from anions to cations, so they compare only between sites with like neighbours, and to about 0.03 electron. A positive imbalance makes Vzz more positive, but uneven p orbitals, which aren't counted, often outweigh it.", "The gradient at Pt is what is left of large parts that cancel.", "At Nb, Te1, Te2 and Te3, a coarser mesh of k-points may change the gradient by up to a quarter, or by 0.04 × 10²¹ V/m² where it is small."]}, "run_times": {"this_property": ["r²SCAN+rVV10 single point with electric field gradients (9 atoms, 1,728 k-points): 22 s on 16 vCPUs (AMD EPYC).", "r²SCAN+rVV10 single point with electric field gradients on a coarser k-mesh as a check (9 atoms, 800 k-points): 1.9 min on 4 vCPUs (Intel Xeon).", "r²SCAN+rVV10 single point (9 atoms, 400 k-points): 21 s on 16 vCPUs (AMD EPYC).", "Together these used 19 vCPU-minutes."]}}